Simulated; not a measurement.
{"formula": "Pd3CuGa2", "space_group": "Ibam", "property": "plasma frequency and Fermi velocity", "method": {"name": "r²SCAN", "program": "The DFT code and BoltzTraP2 26.3.1", "known_error": "In our tests on 28 metals, its plasma frequencies missed the measured ones by 13% in the median and were mostly too high, most of all in the magnets Fe and FeSn, at 1.7 and 2.6 times the measured."}, "notes": ["BoltzTraP2 interpolated the bands from 1384 irreducible k-points. The sums over the Fermi surface are at 300 K, without spin–orbit coupling. The plasma frequency is Drude's, unscreened. All electrons are taken to have one mean free path λ, which isn't calculated. Correlations that make electrons heavier are left out."], "values": {"plasma_frequency_eV": 5.18, "rms_fermi_velocity_1e5_m_per_s": 7.5, "resistivity_times_mean_free_path_1e-16_ohm_m2": 14.4, "lowest_plasma_frequency_eV": 4.78, "highest_plasma_frequency_eV": 5.42, "resistivity_times_mean_free_path_along_best_axis_1e-16_ohm_m2": 13.7, "resistivity_times_mean_free_path_along_worst_axis_1e-16_ohm_m2": 15.6}, "structure": {"cell": {"a": 5.117, "b": 13.157, "c": 5.198}, "sites": [["Pd", "4a", 0, 0, 0.25], ["Pd", "8j", 0.2233, 0.3229, 0], ["Cu", "4b", 0.5, 0, 0.25], ["Ga", "8j", 0.2358, 0.1349, 0]], "relaxed_in": "r²SCAN", "starting_structure": "a calculated one from the Alexandria database"}, "ground_state": {"method": "r²SCAN", "program": "dft", "energy_above_hull_meV_per_atom": 49, "magnetic_order": "none"}, "notes_on_the_results": {"notes": ["The plasma frequency is 5.42 eV along a, 5.32 along c and 4.78 along b, with a root mean square of 5.18. On their own k-mesh, these sums have 0.27 states per eV and atom at the Fermi level.", "The resistivity times λ is 13.7 × 10⁻¹⁶ Ω m² along a, 13.9 along c and 15.6 along b, with a harmonic mean of 14.4."]}, "run_times": {"this_property": ["r²SCAN single point with band energies, 8 runs (12 atoms, 243 k-points): from 13 s (bands at 93 k-points) to 47 s (bands at 692 k-points) on 16 vCPUs, summing to 3.9 min.", "BoltzTraP2, band interpolation and Boltzmann transport, 4 runs (12 atoms, 4 bands): from 5 s (93 irreducible k-points) to 12 s (1,384 irreducible k-points) on 4 vCPUs (AMD EPYC), summing to 28 s.", "Together these used 64 vCPU-minutes."]}}